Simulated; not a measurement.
{"property": "binding of a point defect to a dislocation", "host": "AlP", "host_structure": "zinc-blende", "dislocation": "30° Shockley partial", "burgers_vector": "1/6⟨112⟩, 2.24 Å long", "line": "⟨110⟩", "glide_plane": "{111}", "core": "P core", "form": "glide set, with its core atoms paired along the line", "defect": "P in place of Al", "series": ["Substitutes for Al, and its vacancy, at the 30° Shockley partial (P core) in AlP, by defect", "P in place of Al at the dislocations of AlP, by dislocation"], "definition": "The defect's energy in the perfect crystal less that at its best place found at the core, each over the same cell without it, so that a positive value means attraction. The defect is defined by the atoms added and removed, and may take any shape. The main value has the Fermi level at the middle of each method's own gap, and on each side the charge that HSE06 makes stable there, among those found. The cores' own bands keep their filling.", "cell": "A periodic cell of 576 atoms, 15.5 Å long along the line, has two straight dislocations of opposite sign, joined by a ribbon of intrinsic stacking fault. Each lies 19 Å from the nearest other, and the cell was strained to cancel its mean stress, except along the line. The two cores are chemically unlike, and can carry opposite charges, which shifts each one's electrostatic potential. One dislocation takes the defect.", "method": "Plane-wave PAW DFT in our DFT code, at 0 K, with no vibrations or spin–orbit coupling. Every run has a cutoff of 330 eV (the middle of its fade, and below the program's default for many elements) and Gaussian smearing of 0.01 eV. r²SCAN relaxed the structures, at its own lattice. The values in HSE06 and a dielectric-dependent r²SCAN hybrid (13.6% exact exchange, which is 1/ε∞ in r²SCAN) are single points on those. Each supercell's energy follows our DFT code's search for lower electronic states, magnetic ones included. The reference is a perfect supercell of 576 atoms with the same length along the line. Forces are under 0.02 eV/Å, at the k-point (¼, ¼, ¼). Charged cells have Kumagai and Oba's correction, with r²SCAN's static permittivity (a mean of 9.5), and the two cells are aligned by the potential at the atoms farthest from the cores. A charge counts only where our own test finds its carriers bound to the defect, and not spread through the cell or along a core. A carrier that only a hybrid's own relaxation would trap is missed.", "search": "At the core the learned potential PET-MAD made 67 relaxations, from unlike sites and from random leaps. At each charge of the main search another learned potential relaxed 47 starts. DFT relaxed 34 structures: the lowest of those and some sites picked for their strain or bonding, and at other charges its own lowest and some with a bond opened. The perfect crystal was searched likewise, with 14 in DFT.", "known_errors": "This kind of calculation missed its small check against measurements. In Si, r²SCAN binds neutral O 44% and neutral B 90% more strongly than measured, and neutral Au 53% more weakly, though measurements average over sites. A weaker check of sites, mostly against images of nitride alloys, passed with 9 of 10: in eight cases in GaN, AlN and diamond (four from one experiment) r²SCAN puts the solute on the observed side of the core, as its size alone would, and in GaN it picks the dislocation that gathers more Al, but not the one that gathers more Mg. Binding energies in other hosts, and the charge levels, are unchecked. In 15 repeats, a cell with 1.8 times the atoms changed r²SCAN's binding by 0.025 eV (3%) on average, and by up to 0.08 eV (20%) for a charged dopant in GaAs. In 5, a longer line changed it by 0.016 eV (1%) on average. In 29 random cases, two searches from different seeds, one twice as wide and neither with exchanges of atoms, gave main values within 0.05 eV in 25. For a vacancy and an interstitial in SiC they differed by 0.6 and 0.7 eV (19 and 66%). In 6 cases the energy at some charge differed by over 0.1 eV, so the other charges and the levels are less sure. On 67 bindings in 14 semiconductors, r²SCAN in VASP differed by 0.024 eV (2%) on average, and at most by 0.18 eV (43%), for Cu in InP. That leaves out five in which VASP ended in another spin state, and those in which it gave no value. In 58 tests of r²SCAN, PBEsol and RPBE on small cells, these settings gave forces within 0.5% of those at 600 eV with the default cores.", "doubts": ["Some of these results are doubtful; see the notes after them."], "charge": {"at_the_core": 0, "in_the_perfect_crystal": 2}, "binding_energy_eV": {"r²SCAN": 0.7, "HSE06": 0.47, "dielectric-dependent r²SCAN hybrid": 0.57}, "by_charge": {"+2": {"r²SCAN at the core": "4 P at 2.20–2.25 Å, 0.0 μB", "r²SCAN in the perfect crystal": "4 P at 2.25 Å, 0.0 μB"}, "+1": {"r²SCAN at the core": "4 P at 2.22–2.45 Å, 1.0 μB", "r²SCAN in the perfect crystal": "4 P at 2.32–2.35 Å, 1.0 μB"}, "0": {"r²SCAN at the core": "4 P at 2.31–2.65 Å, 0.0 μB", "r²SCAN in the perfect crystal": "3 P at 2.23 Å, 0.0 μB", "binding_eV": {"r²SCAN": 1.08, "HSE06": 1.05}}, "−1": {"r²SCAN at the core": "4 P at 2.19–2.54 Å, 1.0 μB, but not stable while the clean core is neutral, so the core itself may hold these carriers", "r²SCAN in the perfect crystal": "3 P at 2.31 Å, 1.0 μB, and metastable, as freeing carriers to a band gains 0.06 eV"}, "−2": {"r²SCAN at the core": "4 P at 2.22–2.74 Å, 0.0 μB, but not stable while the clean core is neutral, so the core itself may hold these carriers", "r²SCAN in the perfect crystal": "leaves electrons in a band"}}, "charge_levels": {"about": "Transitions between the charges that count, in eV above the perfect crystal's valence edge, so with no shallow, hydrogen-like ones. HSE06 has only the charges that r²SCAN makes stable, or nearly so, in or near its gap, at the core or in the crystal. The core's are given only within the window in which the clean core stays neutral, as judged by the clean array's bands and by opening a bond to trap two carriers.", "r²SCAN": {"crystal's_gap": 1.92, "in_the_perfect_crystal": {"+2/+1": 0.98, "+1/0": 1.32}, "window": [1.04, 1.38], "at_the_core": "none found", "binding_eV_with_the_Fermi_level_at_the_window's_ends": [0.8, 1.08]}, "HSE06": {"crystal's_gap": 2.28, "in_the_perfect_crystal": {"+2/+1": 1.35, "+1/0": 1.52}, "window": [1.08, 1.72], "at_the_core": "none found", "binding_eV_with_the_Fermi_level_at_the_window's_ends": [0.34, 1.05]}}, "by_place": {"about": "r²SCAN's binding at each unlike place that it relaxed, with the charge 0 there and in the perfect crystal.", "columns": ["x from the core's middle (Å)", "y", "the clean site's volume (% over the crystal's)", "nearest atoms", "binding (eV)"], "rows": [[1.7, 0.1, 8.7, "4 P at 2.31–2.65 Å", 1.08], [-2.1, 0.1, 8.1, "4 P at 2.32–2.60 Å", 1.04], [-2.3, 0.5, 0.1, "3 P at 2.24–2.29 Å", 0.78], [-2.2, 0.2, 0.1, "4 P at 2.18–2.29 Å", 0.76], [1.9, 0.5, -0.5, "3 P at 2.25–2.26 Å", 0.75], [5.3, 0.4, -1.7, "4 P at 2.25–2.54 Å", 0.52], [0.8, -6.3, -2.7, "4 P at 2.25–2.62 Å", 0.26], [0.3, -5.8, -2.7, "3 P at 2.19–2.21 Å", 0.18], [-8.6, 9.8, 0.1, "4 P at 2.37–2.52 Å", -0.03, "between the dislocations"]]}, "structures_in_r²SCAN": {"about": "Of the main states. Atoms are given in Å from the guest, with z along the line, and at the core y normal to {111}. The crystal's nearest neighbours are 2.37 Å apart. A Löwdin charge depends on its basis, and suits only a comparison of the two places.", "clean_core": {"period_ang": 7.75, "in_7.75_ang_of_line": {"rings_of_3_4_5_or_7_atoms": {"5": 3}, "atoms_without_their_four_usual_neighbours": {"P bonded to 3 Al and 1 P": 2}}, "shortest_and_longest_bonds_ang": {"Al–P": [2.32, 2.46], "P–P": [2.28, 2.28]}, "least_and_greatest_bond_angle_deg": [90, 125]}, "at_the_core": {"ang_from_the_core's_middle": 1.7, "side": "level with its middle", "clean_site's_Voronoi_volume_percent_over_the_crystal's": 8.7, "clean_site's_neighbours": {"P": 4}, "electron's_potential_energy_at_the_clean_site_over_the_far_atoms'_eV": -0.55, "nearest_atoms": "4 P at 2.31–2.65 Å", "ang_off_its_site": 0.36, "host_atoms_that_moved_over_0.3_bonds": 0, "Lowdin_charge_e": 0.2, "moment_added_to_the_cell_muB": 0.0, "atoms": ["P 0.00 0.00 0.00", "P -0.08 2.29 -0.23", "P 1.33 -0.58 -1.80", "P 1.22 -0.62 1.89", "P -1.94 -0.76 1.64", "Al 1.35 -2.98 -1.60", "Al -1.97 -3.01 0.77", "Al -1.35 3.13 1.62", "Al 0.25 0.15 -3.81", "Al 2.15 3.25 -0.15", "Al 0.10 0.11 3.91", "Al 3.46 0.16 1.93", "Al 1.34 -3.04 2.21", "P -0.89 -3.66 -1.32", "Al 3.55 0.19 -1.90", "Al -1.32 3.16 -2.28", "Al -4.02 0.14 1.08"]}, "in_the_perfect_crystal": {"nearest_atoms": "4 P at 2.25 Å", "ang_off_its_site": 0.0, "host_atoms_that_moved_over_0.3_bonds": 0, "Lowdin_charge_e": 0.5, "moment_added_to_the_cell_muB": 0.0, "charge_correction_eV": 0.31, "atoms": ["P 0.00 0.00 0.00", "P 0.00 2.25 0.00", "P -2.12 -0.75 0.00", "P 1.06 -0.75 -1.84", "P 1.06 -0.75 1.84", "Al -1.14 3.14 1.98", "Al -3.34 0.03 1.98", "Al -1.15 3.14 -1.98", "Al -3.34 0.03 -1.98", "Al 1.10 -3.21 1.90", "Al 3.39 0.04 -1.90", "Al 3.39 0.04 1.90", "Al 1.10 -3.21 -1.90", "Al -2.19 -3.21 0.00", "Al 2.29 3.14 0.00", "Al -0.05 0.03 3.89", "Al -0.05 0.03 -3.89"]}}, "notes_on_the_results": {"doubts": ["In r²SCAN the clean cell would itself take up charge at that Fermi level, so the neutral line isn't the true reference there."]}, "run_times": ["r²SCAN relaxation of the host alone in the dipole's cell, with a search for lower electronic states, in our DFT code (576 atoms): 26 s on one H100.", "a search of a defect's sites and shapes, with the learned potential PET-MAD, 2 runs (576 atoms): 192 to 282 s each on 16 vCPUs (AMD EPYC 9755).", "r²SCAN relaxation of the defect in the dipole's cell, with a search for lower electronic states, in our DFT code, 34 runs (576 atoms): 24 to 137 s each on one H100.", "relaxations with a learned potential, and not DFT, 10 runs (576 atoms): 4 to 11 s each on one shared H100.", "r²SCAN relaxation of the host after the guest has left, in the dipole's cell, with a search for lower electronic states, in our DFT code, 4 runs (576 atoms): 40 to 113 s each on one H100.", "HSE06 single point of the defect in the dipole's cell, with a search for lower electronic states, in our DFT code, 4 runs (576 atoms): 45 to 49 s each on one H100.", "HSE06 single point of the host alone in the dipole's cell, with a search for lower electronic states, in our DFT code (576 atoms): 45 s on one H100.", "r²SCAN relaxation of carriers that the clean core traps, in the dipole's cell, with a search for lower electronic states, in our DFT code, 2 runs (576 atoms): 28 to 35 s each on one H100.", "HSE06 single point of carriers that the clean core traps, in the dipole's cell, with a search for lower electronic states, in our DFT code (576 atoms): 48 s on one H100.", "dielectric-dependent r²SCAN hybrid single point of the defect in the dipole's cell, with a search for lower electronic states, in our DFT code (576 atoms): 68 s on one H100.", "dielectric-dependent r²SCAN hybrid single point of the host alone in the dipole's cell, with a search for lower electronic states, in our DFT code (576 atoms): 65 s on one H100.", "r²SCAN relaxation of the host alone in the perfect supercell, with a search for lower electronic states, in our DFT code (576 atoms): 24 s on one H100.", "r²SCAN relaxation of the defect in the perfect supercell, with a search for lower electronic states, in our DFT code, 14 runs (576 atoms): 25 to 157 s each on one H100.", "HSE06 single point of the defect in the perfect supercell, with a search for lower electronic states, in our DFT code, 4 runs (576 atoms): 45 to 52 s each on one H100.", "HSE06 single point of the host alone in the perfect supercell, with a search for lower electronic states, in our DFT code (576 atoms): 44 s on one H100.", "dielectric-dependent r²SCAN hybrid single point of the defect in the perfect supercell, with a search for lower electronic states, in our DFT code (576 atoms): 65 s on one H100.", "dielectric-dependent r²SCAN hybrid single point of the host alone in the perfect supercell, with a search for lower electronic states, in our DFT code (576 atoms): 68 s on one H100."]}